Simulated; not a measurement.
{"formula": "LaSbTe", "space_group": "Pnma", "property": "relaxed structure and formation energy", "method": {"name": "r²SCAN+rVV10", "program": "dft", "known_error": "On compounds with a large volume per atom in our tests, it missed measured formation enthalpies by 0.06 eV per atom and volumes by 1.7% on average. Its competing phases and elements may have used any of our builds. Put on one zero, their energies agreed within 0.13 meV per atom in nine of ten, but about one magnetic run in fifty ended in another state."}, "notes": ["A learned potential took the relaxation's first steps, and DFT finished it. No distortion of lower symmetry was looked for, except any that an order of spins or orbitals brings, so the crystal may be unstable against one.", "The values with spin–orbit coupling rest on a further run, with no atom moved. All the others leave it out.", "The hull is built from a list of measured and predicted phases of these elements, in the same method. Most of those were relaxed by a learned potential and then loosely by DFT, which in a few left the potential's cell as it was.", "The formation energy is relative to double hcp La, rhombohedral Sb and trigonal Te.", "The relaxed crystal is itself among the listed phases, one from the Materials Project."], "caution": "Some of these results are doubtful; see the notes after them.", "values": {"formation_energy_eV_per_atom": -1.498, "energy_above_hull_meV_per_atom": 0, "cohesive_energy_eV_per_atom": 4.67, "band_gap_eV": 0.0, "states_at_fermi_level_per_eV_per_atom": 0.05, "unenhanced_sommerfeld_coefficient_mJ_per_K2_per_mol_of_atoms": 0.13, "density_g_per_cm3": 6.87, "volume_Å3_per_atom": 31.28, "magnetic_order": "none", "formation_energy_with_spin_orbit_eV_per_atom": -1.497, "band_gap_with_spin_orbit_eV": 0.0, "states_at_fermi_level_with_spin_orbit_per_eV_per_atom": 0.05, "dimensions_of_bonding": 3, "is_polar": false, "nearest_neighbours_Å": {"Sb–Sb": 2.95, "La–Te": 3.24}, "neighbours": {"La": "5 Te (2 at 3.24, 2 at 3.25 and 1 at 3.36 Å) and 4 Sb (1 at 3.43, 2 at 3.50 and 1 at 3.51 Å)", "Sb": "4 Sb (2 at 2.95 and 2 at 3.29 Å) and 4 La (1 at 3.43, 2 at 3.50 and 1 at 3.51 Å)", "Te": "5 La (2 at 3.24, 2 at 3.25 and 1 at 3.36 Å) [TeLa₅ square pyramid]"}, "lowest_mixture_of_other_formulas": [{"formula": "La3SbTe3", "space_group": "R3c", "share_of_atoms": 0.778, "formation_energy_eV_per_atom": -1.801, "structure_is_from": "our own calculations"}, {"formula": "Sb", "share_of_atoms": 0.222}], "energy_above_that_mixture_meV_per_atom": -97}, "structure": {"cell": {"a": 19.326, "b": 4.393, "c": 4.422}, "sites": [["La", "4c", 0.1396, 0.25, 0.2364], ["Sb", "4c", 0.0013, 0.25, 0.723], ["Te", "4c", 0.3135, 0.25, 0.2378]], "relaxed_in": "r²SCAN+rVV10", "before_relaxation": {"source": "a calculated one from the Materials Project", "space_group": "Pnma", "cell": {"a": 19.465, "b": 4.411, "c": 4.454}, "sites": [["La", "4c", 0.1398, 0.25, 0.2368], ["Sb", "4c", 0.0014, 0.25, 0.7183], ["Te", "4c", 0.3134, 0.25, 0.2379]]}}, "notes_on_the_results": {"notes": ["The states at the Fermi level are averaged over about 0.1 eV. Its bands overlap so little that this average may be what gives it most of them, so they and the Sommerfeld coefficient are only rough.", "Through its 5 Te, La shares edges with 8 La, and corners with 4 La (La–Te–La 148°). That count leaves out Sb.", "Another structure of this formula, one from the Materials Project in space group P4/nmm, lies 6 meV per atom above the crystal.", "No lower state came from starting with parallel spins.", "It has no gap, as the valence and conduction bands overlap, by at least 0.07 eV.", "With spin–orbit coupling any gap is at most 0.04 eV.", "Its bands, in r²SCAN+rVV10, touch or overlap only slightly, and that functional can close a real gap."]}, "run_times": {"relaxation_and_ground_state": ["The learned potential PET-MAD, first guess at the structure, which DFT may not use (12 atoms): 12 s on 4 vCPUs (AMD EPYC).", "r²SCAN+rVV10 single point, 2 runs (12 atoms): 17 s (80 k-points, light settings) and 34 s (24 k-points, spin-polarised) on 4 vCPUs (AMD EPYC).", "r²SCAN+rVV10 single point, 4 runs (12 atoms): from 9 s (144 k-points) to 15 s (252 k-points) on 16 vCPUs (AMD EPYC), summing to 49 s.", "r²SCAN+rVV10 relaxation, 2 runs (12 atoms): 16 s (50 k-points, 9 steps) and 28 s (252 k-points, 5 steps) on 16 vCPUs (AMD EPYC).", "r²SCAN+rVV10 single point with band energies, 4 runs (12 atoms, 64 k-points): from 12 s (bands at 22 k-points) to 39 s (bands at 405 k-points) on 16 vCPUs (AMD EPYC), summing to 81 s.", "r²SCAN+rVV10 single point with density of states (12 atoms, 50 k-points, 400-point k-mesh for the density of states): 15 s on 16 vCPUs (AMD EPYC).", "r²SCAN+rVV10+SOC single point with density of states (12 atoms, 50 k-points, 400-point k-mesh for the density of states): 4.9 min on 16 vCPUs (AMD EPYC).", "r²SCAN+rVV10+SOC single point with band energies (12 atoms, 50 k-points, bands at 16 k-points): 28 s on 16 vCPUs (AMD EPYC).", "Together these used 2.3 vCPU-hours."]}}